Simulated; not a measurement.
{"formula": "CsRb3Mg2Pb2", "space_group": "Pm", "property": "lattice thermal conductivity", "of": {"temperature_K": 600}, "method": {"name": "the phonons' Boltzmann equation with three-phonon, four-phonon and isotope scattering, and wave-like tunnelling between branches, on forces from r²SCAN", "program": "The DFT code, phono3py 4.13 and FourPhonon 1.3, with our own scripts for the force constants", "known_error": "In our tests near 300 K, some in PBEsol, crystals that were too anharmonic for this method or had imaginary modes came out at 0.3 to 4 times the measured value."}, "notes": ["Cs and Rb are ordered here on sites with like surroundings, over which a real sample may mix them at random. The conductivity is the ordered model's. Scattering by disorder is left out, so the disordered alloy's may be several times lower, above all where it mixes unlike masses.", "An element's sites are numbered in the order in which the structure lists them.", "Wavevectors q are in the reciprocal axes of the conventional cell.", "The vibrations are calculated without spin–orbit coupling, which can shift them with such heavy atoms.", "The remaining notes are on the crystal's structure and ground state.", "The ground state's two gaps alone don't show whether spin–orbit coupling has inverted the bands.", "Without spin–orbit coupling, the gap in r²SCAN of a compound of Pb, Bi or Po can be far wider than the real one, as it is in PbTe and Bi₂Te₃."], "caution": "Some of these results are doubtful; see the notes after them.", "values": {"conductivity_W_per_m_K": null}, "structure": {"cell": {"a": 7.346, "b": 6.807, "c": 7.539, "beta": 104.95}, "sites": [["Cs", "1a", 0, 0, 0], ["Rb", "1a", 0.3431, 0, 0.6662], ["Rb", "1b", 0.0752, 0.5, 0.3847], ["Rb", "1b", 0.7312, 0.5, 0.7202], ["Mg", "2c", 0.5408, 0.25, 0.1947], ["Pb", "1a", 0.7812, 0, 0.4529], ["Pb", "1b", 0.2948, 0.5, 0.9408]], "relaxed_in": "r²SCAN", "starting_structure": "a calculated one from the Open Quantum Materials Database"}, "ground_state": {"method": "r²SCAN", "program": "dft", "energy_above_hull_meV_per_atom": 3, "magnetic_order": "none"}, "notes_on_the_results": {"notes": ["The conductivity isn't settled, since in displacements as large as thermal motion's at 600 K the cubic forces are 36.9% of the harmonic ones, and we trust force constants of the lattice at rest only up to 30%. The fitted force constants give no imaginary phonon.", "Its phonons' widths are on average 9.6% of their frequencies, where we trust this perturbation theory only up to 8%. Without four-phonon scattering, whose calculated rates are unsure once they are so high, the mean width would be 5.6%. The solution itself came to 0.26 W/(m K), as a mean over directions. That and the figures below may be far off, and count as no values. In our tests, crystals that were too anharmonic mostly came out at 0.4 to 0.9 times their measured conductivities, but CuI at 4 times. The force constants were fitted to the forces in 178 randomly displaced supercells, without the long-range forces of Born charges, for which the crystal's gap in r²SCAN is too narrow.", "By direction, the solution came to 0.21 W/(m K) along a, 0.33 along b and 0.23 along c.", "The heat capacity is 0.91 MJ/(m³ K). In displacements as large as classical thermal motion's, the cubic forces are 37% of the harmonic ones. The strongest bonds set that figure, which says little of a loosely held atom. Over all the modes, most of which carry little heat, the phonons' widths are on average 9.6% of their frequencies, and would be 5.6% without four-phonon scattering. Four-phonon collisions make 25% of the scattering of those that carry the heat.", "Half of the heat is carried by phonons below 21 cm⁻¹, and nine tenths below 115, in a spectrum that reaches 285 and whose widest gap runs from 164 to 252. Half is carried by free paths of over 4.2 nm, in modes that hold 1.9% of the heat capacity. Half is carried by phonons that are faster than 1.3 km/s, and half by those that live longer than 3.2 ps. These medians follow whichever modes still carry the heat, so more scattering can raise them.", "By frequency, in steps of 20 cm⁻¹ from zero, the shares of the heat are 45, 33, 9, 2, 0, 2, 4 and 3%, with 2% above 160. By branch, counted from the lowest at each wavevector, the first 6 carry 24, 27, 23, 2, 1 and 1%, and the other 18 together 22%.", "These are the 8 modes with the largest shares of the heat on this mesh of 1,331 wavevectors, each with its number of equivalent wavevectors, its frequency, speed and lifetime, and their joint share: branch 3 at q = (0, 1/11, 0), ×2, 10 cm⁻¹, 2.1 km/s, 17 ps, 1.4%; branch 3 at q = (0, 0, 1/11), ×2, 9 cm⁻¹, 2.1 km/s, 20 ps, 1.4%; branch 3 at q = (0, 1/11, 1/11), ×4, 15 cm⁻¹, 2.4 km/s, 8.1 ps, 1.4%; branch 2 at q = (1/11, 1/11, 0), ×4, 8 cm⁻¹, 1.7 km/s, 14 ps, 1.2%; branch 3 at q = (1/11, 1/11, 0), ×4, 14 cm⁻¹, 2.4 km/s, 7.5 ps, 1.2%; branch 3 at q = (1/11, 1/11, −1/11), ×4, 14 cm⁻¹, 2.1 km/s, 9.4 ps, 1.2%; branch 3 at q = (1/11, 0, 0), ×2, 9 cm⁻¹, 2.0 km/s, 17 ps, 1.1%; branch 2 at q = (0, 0, 1/11), ×2, 6 cm⁻¹, 1.6 km/s, 27 ps, 1.1%. The modes nearest Γ also stand for the longer waves that the mesh misses, so their shares, and those of the lowest frequencies, depend on the mesh. The four-phonon rates are sampled at random, so the lifetime and share of a mode that is scattered mostly that way can be far off.", "It would be 33% higher without four-phonon scattering, 1% higher with one isotope of each element, and the same by relaxation times, which treat every collision as resisting the flow. Tunnelling between modes gives 27% of it, or 0.07 W/(m K), which is left out of the shares of the heat above. Our own correction for the longest sound waves, which phono3py's mesh samples poorly, gives 6% of the conductivity. In grains of 100 nm, whose walls scatter every phonon, it is 0.24 W/(m K), or 92% as much. That includes 0.07 W/(m K) of tunnelling, which was calculated again with the walls' scattering added to the modes' widths. Of the heat in those grains, tunnelling aside, half is carried below 22 cm⁻¹ and nine tenths below 121, and the lowest three branches carry 72%. With tunnelling, the conductivity within such a grain is 0.20 W/(m K) along a, 0.32 along b and 0.21 along c. Tunnelling isn't calculated again for the mean values without four-phonon scattering and with one isotope of each element, but is held at 0.07 W/(m K).", "By the fitted force constants, the lowest optical mode at Γ is 33 cm⁻¹, with 74% of its kinetic energy on Pb (38% on Pb2 and 35% on Pb1) and 18% on Rb; and the lowest mode of the waves that double the cell, at q = (1/2, 0, 1/2), is 21 cm⁻¹, with 65% of its kinetic energy on Pb (34% on Pb2 and 31% on Pb1), 23% on Rb and 11% on Cs. Under 40 cm⁻¹ the fit can be off by tens of cm⁻¹, and can hide a weak instability. A mode can be low because its atoms are heavy, so these shares needn't show which atom is held most loosely.", "At 600 K its phonons are strongly damped. Heat then also shifts their frequencies, which is left out, and can change the value by a third or more.", "A separate calculation of its harmonic spectrum, by frozen waves, found no imaginary mode at its own wavevectors."]}, "run_times": {"this_property": ["Drawing of randomly displaced supercells: 1 s on 4 vCPUs (AMD EPYC).", "r²SCAN single point, 182 runs: from 10 s (24 atoms, 24 k-points) to 2.0 min (40 atoms, 18 k-points) on 16 vCPUs, summing to 1.8 h.", "phono3py and FourPhonon, phonon Boltzmann transport with three-phonon scattering and randomly sampled four-phonon processes, after a fit of force constants to given forces (8 atoms, 1,331 three-phonon q-points): 5.3 min on 16 vCPUs (Intel Xeon).", "Together these used 30 vCPU-hours."]}}